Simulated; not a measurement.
{"formula": "Mg3Rh2Ag2", "space_group": "Cmmm", "property": "plasma frequency and Fermi velocity", "method": {"name": "r²SCAN", "program": "The DFT code and BoltzTraP2 26.3.1", "known_error": "In our tests on 28 metals, its plasma frequencies missed the measured ones by 13% in the median and were mostly too high, most of all in the magnets Fe and FeSn, at 1.7 and 2.6 times the measured."}, "notes": ["BoltzTraP2 interpolated the bands from 296 irreducible k-points. The sums over the Fermi surface are at 300 K, without spin–orbit coupling. The plasma frequency is Drude's, unscreened. All electrons are taken to have one mean free path λ, which isn't calculated. Correlations that make electrons heavier are left out."], "values": {"plasma_frequency_eV": 5.5, "rms_fermi_velocity_1e5_m_per_s": 7.95, "resistivity_times_mean_free_path_1e-16_ohm_m2": 13.5, "lowest_plasma_frequency_eV": 5.36, "highest_plasma_frequency_eV": 5.6, "resistivity_times_mean_free_path_along_best_axis_1e-16_ohm_m2": 12.5, "resistivity_times_mean_free_path_along_worst_axis_1e-16_ohm_m2": 14.8}, "structure": {"cell": {"a": 3.143, "b": 23.448, "c": 3.128}, "sites": [["Mg", "2a", 0, 0, 0], ["Mg", "4i", 0, 0.1264, 0], ["Rh", "4j", 0, 0.4341, 0.5], ["Ag", "4j", 0, 0.2989, 0.5]], "relaxed_in": "r²SCAN", "starting_structure": "a calculated one from the Alexandria database"}, "ground_state": {"method": "r²SCAN", "program": "dft", "energy_above_hull_meV_per_atom": 63, "magnetic_order": "none"}, "notes_on_the_results": {"notes": ["The plasma frequency is 5.60 eV along b, 5.52 along c and 5.36 along a, with a root mean square of 5.50. On their own k-mesh, these sums have 0.30 states per eV and atom at the Fermi level.", "The resistivity times λ is 12.5 × 10⁻¹⁶ Ω m² along c, 13.4 along a and 14.8 along b, with a harmonic mean of 13.5."]}, "run_times": {"this_property": ["r²SCAN single point with band energies (7 atoms, 400 k-points, bands at 144 k-points): 16 s on 4 vCPUs (AMD EPYC).", "r²SCAN single point with band energies, 2 runs (7 atoms, 400 k-points): 10 s (bands at 320 k-points) and 11 s (bands at 296 k-points) on 16 vCPUs (AMD EPYC).", "BoltzTraP2, band interpolation and Boltzmann transport, 2 runs (7 atoms, 8 bands): 17 s (296 irreducible k-points) and 20 s (144 irreducible k-points) on 4 vCPUs (AMD EPYC).", "Together these used 9.1 vCPU-minutes."]}}